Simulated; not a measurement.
{"series": "Permittivity and gap: rock-salt MgO with n times 2 Al for Mg and 1 Mg vacancy, in the lowest arrangement found, stress-free", "what_changes": "the share", "about": "These values are gathered from the members' own records, and the series may have further members that aren't given here. A pair of members is compared in the methods that have both. The methods disagree on it if two put it in opposite orders, each by more than any stated margin, and it's otherwise too close to tell if one is within that margin. Signs are counted likewise. A percentage is null where the mean size is within the margin. Agreement between methods doesn't show that they're right.", "quantities": [{"quantity": "1000 over the mean static permittivity", "methods_and_checks": [{"for": ["n = 0"], "about": "DFT in VASP at 0 K, in small ordered cells, from structures that the learned potential PET-MAD proposed. Each functional has its own relaxations. Of the checks against measurements that bear on such cells, r²SCAN+rVV10 passed 2 and missed none, as the members' records say. Measured films of about Mg₁₃Be₃O₁₆ have a permittivity of 18 (Lee and others), nearly twice MgO's, which this method misses: r²SCAN+rVV10 gives about 9.6, against MgO's 9.5."}, {"for": ["n = 1 in 16 formula units, Mg₁₃Al₂O₁₆", "n = 2 in 16 formula units, Mg₁₀Al₄O₁₆"], "about": "DFT in VASP at 0 K, in small ordered cells, from structures that the learned potential PET-MAD proposed. Each functional has its own relaxations. Of the checks against measurements that bear on such cells, r²SCAN+rVV10 passed 2 and missed 1, as the members' records say. It missed the check of changes with doping and alloying. A doped cell is one arrangement in one shape of cell, either of which can decide the sign of a change. Measured films of about Mg₁₃Be₃O₁₆ have a permittivity of 18 (Lee and others), nearly twice MgO's, which this method misses: r²SCAN+rVV10 gives about 9.6, against MgO's 9.5."}], "members": [{"member": "n = 0", "r²SCAN+rVV10": 105.7, "PBEsol": 99.1, "LDA": 106.3}, {"member": "n = 1 in 16 formula units, Mg₁₃Al₂O₁₆", "r²SCAN+rVV10": 70.2, "PBEsol": 65.0, "LDA": 81.3}, {"member": "n = 2 in 16 formula units, Mg₁₀Al₄O₁₆", "note": "As the cell repeats, its added Al atoms form endless rows of sites under 4 Å apart.", "r²SCAN+rVV10": 60.8, "PBEsol": 55.0, "LDA": 72.1}], "agreement": {"margin": 0.8, "all methods": {"on_each_member's_sign": {"agree": 3, "disagree": 0}, "on_each_pair's_order": {"agree": 3, "disagree": 0}}, "PBEsol against r²SCAN+rVV10": {"on_each_member's_sign": {"agree": 3, "disagree": 0}, "on_each_pair's_order": {"agree": 3, "disagree": 0}, "mean_difference": -5.87, "mean_absolute_difference_as_percent_of_the_mean_size": 7.4, "mean_absolute_difference_in_changes_between_members_as_percent_of_their_mean_size": 3.1}, "LDA against r²SCAN+rVV10": {"on_each_member's_sign": {"agree": 3, "disagree": 0}, "on_each_pair's_order": {"agree": 3, "disagree": 0}, "mean_difference": 7.67, "mean_absolute_difference_as_percent_of_the_mean_size": 9.7, "mean_absolute_difference_in_changes_between_members_as_percent_of_their_mean_size": 23.8}}}, {"quantity": "the permittivity between fields of ±1 MV/cm along the most polarisable axis", "methods_and_checks": [{"for": ["n = 0"], "about": "DFT in VASP at 0 K, in small ordered cells, from structures that the learned potential PET-MAD proposed. Each functional has its own relaxations. For such cells it has no check against measurements."}, {"for": ["n = 1 in 16 formula units, Mg₁₃Al₂O₁₆", "n = 2 in 16 formula units, Mg₁₀Al₄O₁₆"], "about": "DFT in VASP at 0 K, in small ordered cells, from structures that the learned potential PET-MAD proposed. Each functional has its own relaxations. For such cells it has no check against measurements. A doped cell is one arrangement in one shape of cell, either of which can decide the sign of a change."}], "members": [{"member": "n = 0", "r²SCAN+rVV10": 9.47, "PBEsol": 10.1, "LDA": 9.4}, {"member": "n = 1 in 16 formula units, Mg₁₃Al₂O₁₆", "r²SCAN+rVV10": 22.8, "PBEsol": 24.6, "LDA": 17.7}, {"member": "n = 2 in 16 formula units, Mg₁₀Al₄O₁₆", "note": "As the cell repeats, its added Al atoms form endless rows of sites under 4 Å apart.", "r²SCAN+rVV10": 29.1, "PBEsol": 32.6, "LDA": 22.3}], "agreement": {"margin": 0.7, "all methods": {"on_each_member's_sign": {"agree": 3, "disagree": 0}, "on_each_pair's_order": {"agree": 3, "disagree": 0}}, "PBEsol against r²SCAN+rVV10": {"on_each_member's_sign": {"agree": 3, "disagree": 0}, "on_each_pair's_order": {"agree": 3, "disagree": 0}, "mean_difference": 1.98, "mean_absolute_difference_as_percent_of_the_mean_size": 9.7, "mean_absolute_difference_in_changes_between_members_as_percent_of_their_mean_size": 14.6}, "LDA against r²SCAN+rVV10": {"on_each_member's_sign": {"agree": 3, "disagree": 0}, "on_each_pair's_order": {"agree": 3, "disagree": 0}, "mean_difference": -3.99, "mean_absolute_difference_as_percent_of_the_mean_size": 19.5, "mean_absolute_difference_in_changes_between_members_as_percent_of_their_mean_size": 34.3}}}, {"quantity": "the gap, in eV", "methods_and_checks": [{"for": ["n = 0"], "about": "DFT in VASP at 0 K, in small ordered cells, from structures that the learned potential PET-MAD proposed. Each functional has its own relaxations, but for the hybrids and any G₀W₀, which are on the r²SCAN+rVV10 structures. Of the checks against measurements that bear on such cells, HSE06 passed 1 and missed none, as the members' records say."}, {"for": ["n = 1 in 16 formula units, Mg₁₃Al₂O₁₆", "n = 2 in 16 formula units, Mg₁₀Al₄O₁₆"], "about": "DFT in VASP at 0 K, in small ordered cells, from structures that the learned potential PET-MAD proposed. Each functional has its own relaxations, but for the hybrids and any G₀W₀, which are on the r²SCAN+rVV10 structures. Of the checks against measurements that bear on such cells, HSE06 passed 1 and missed none, as the members' records say. A doped cell is one arrangement in one shape of cell, either of which can decide the sign of a change."}], "members": [{"member": "n = 0", "r²SCAN+rVV10": 5.75, "PBEsol": 4.65, "LDA": 5.04, "HSE06": 6.66, "dielectric-dependent hybrid": 8.11, "G₀W₀": 7.8}, {"member": "n = 1 in 16 formula units, Mg₁₃Al₂O₁₆", "r²SCAN+rVV10": 5.81, "PBEsol": 4.74, "LDA": 5.11, "HSE06": 6.75, "dielectric-dependent hybrid": 8.22}, {"member": "n = 2 in 16 formula units, Mg₁₀Al₄O₁₆", "note": "As the cell repeats, its added Al atoms form endless rows of sites under 4 Å apart.", "r²SCAN+rVV10": 5.87, "PBEsol": 4.82, "LDA": 5.16, "HSE06": 6.85, "dielectric-dependent hybrid": 8.35}], "agreement": {"margin": 0.02, "all methods": {"on_each_member's_sign": {"agree": 3, "disagree": 0}, "on_each_pair's_order": {"agree": 3, "disagree": 0}}, "PBEsol against r²SCAN+rVV10": {"on_each_member's_sign": {"agree": 3, "disagree": 0}, "on_each_pair's_order": {"agree": 3, "disagree": 0}, "mean_difference": -1.07, "mean_absolute_difference_as_percent_of_the_mean_size": 18.5, "mean_absolute_difference_in_changes_between_members_as_percent_of_their_mean_size": 41.7}, "LDA against r²SCAN+rVV10": {"on_each_member's_sign": {"agree": 3, "disagree": 0}, "on_each_pair's_order": {"agree": 3, "disagree": 0}, "mean_difference": -0.707, "mean_absolute_difference_as_percent_of_the_mean_size": 12.2, "mean_absolute_difference_in_changes_between_members_as_percent_of_their_mean_size": 8.3}, "HSE06 against r²SCAN+rVV10": {"on_each_member's_sign": {"agree": 3, "disagree": 0}, "on_each_pair's_order": {"agree": 3, "disagree": 0}, "mean_difference": 0.943, "mean_absolute_difference_as_percent_of_the_mean_size": 16.2, "mean_absolute_difference_in_changes_between_members_as_percent_of_their_mean_size": 58.3}, "dielectric-dependent hybrid against r²SCAN+rVV10": {"on_each_member's_sign": {"agree": 3, "disagree": 0}, "on_each_pair's_order": {"agree": 3, "disagree": 0}, "mean_difference": 2.42, "mean_absolute_difference_as_percent_of_the_mean_size": 41.6, "mean_absolute_difference_in_changes_between_members_as_percent_of_their_mean_size": 100.0}}}]}